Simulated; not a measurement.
{"formula": "ScIr3B", "space_group": "Pm-3m", "property": "orbital make-up of the electronic states", "method": {"name": "r²SCAN, with Löwdin's projections of the states", "program": "our DFT code", "known_error": "In our tests on 61 crystals, our DFT code and VASP agreed within 0.05 eV on a centre and 1 point on a share nine times in ten, but another choice of orbitals often changes a share by 10 to 60% of itself, and typically moves a centre by 0.1 eV, or by 0.3 for an early metal's d and 0.7 for a metal's p."}, "notes": ["Our DFT code projects the states on free atoms' orbitals, made orthogonal by Löwdin's method, and our own script averages over energy, so counts and shares are approximate.", "A shell's centre is the mean energy of the middle 80% of its filled states, over all its element's atoms, and its marks are the means around their 10% and 90% points. Its count includes its share of the bonds, so a formally empty shell has one too.", "Energies are from the Fermi level, and states are counted down to −12 eV, or −17 for Sc 3d and B 2p. A shell may have gaps between its marks, so its centre is a mean and needn't be a level. Weight in a distant band can pull a mark far out, and the centre too.", "Densities of states are of both spins, and are converged to about 5%, except beside narrow peaks and in dips. Those at the Fermi level are averaged over about 0.1 eV, so beside a steep edge they take in its tail.", "The rest of the states lies in shells that aren't named, such as most elements' outer s, or in no orbital, as between the atoms. Most metals' empty p shells aren't projected on, so their neighbours' counts and shares take in part of that weight.", "The d shell of Sc is wide enough to take in part of the neighbours' states, so its weight in the filled states and at the Fermi level can be too high.", "These states are calculated without spin–orbit coupling, which would split Ir 5d."], "structure": {"cell": {"a": 4.117}, "sites": [["Sc", "1a", 0, 0, 0], ["Ir", "3c", 0, 0.5, 0.5], ["B", "1b", 0.5, 0.5, 0.5]], "relaxed_in": "r²SCAN", "starting_structure": "a calculated one from the Materials Project"}, "values": {"filled_shells": {"Sc 3d": {"electrons_per_atom": 1.7, "centre_eV": -3.13, "lower_mark_eV": -5.7, "upper_mark_eV": -1.4}, "Ir 5d": {"electrons_per_atom": 7.9, "centre_eV": -3.52, "lower_mark_eV": -6.5, "upper_mark_eV": -1.3}, "B 2p": {"electrons_per_atom": 2.6, "centre_eV": -6.04, "lower_mark_eV": -8.4, "upper_mark_eV": -2.5}}, "states_at_the_fermi_level_per_eV_per_atom": 0.42, "mean_states_per_eV_per_atom_in_ranges_from_the_fermi_level": {"−1.5 to 0 eV": 0.45, "−0.3 to 0 eV": 0.39, "0 to 0.3 eV": 0.44, "0 to 1.5 eV": 0.43}, "shares_at_the_fermi_level_percent": {"Ir 5d": 96, "Sc 3d": 1, "B 2p": 1, "the rest": 2}, "states_at_the_fermi_level_per_eV_per_atom_of_its_element": {"Sc 3d": 0.029, "Ir 5d": 0.67, "B 2p": 0.013}}, "ground_state": {"method": "r²SCAN", "program": "our DFT code", "energy_above_hull_meV_per_atom": 92, "magnetic_order": "none"}, "notes_on_the_results": {"notes": ["Within 1.5 eV of the Fermi level the density of states, per eV and atom and averaged over about 0.1 eV, is highest (1.49) at +1.35 eV. It stays above half of that from +1.23 to +1.48 eV. Within 1.5 eV of the Fermi level it is lowest (0.027) at +0.70 eV."]}, "run_times": {"this_property": ["Our DFT code, r²SCAN single point with density of states (5 atoms, 9×9×9 k-mesh, 16×16×16 k-mesh for the density of states): 11 s on 4 vCPUs (Intel Xeon)."]}}